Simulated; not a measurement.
{"formula": "RbH2PO4", "space_group": "I-42d", "property": "the elastic constants, and the bulk, shear and Young's moduli, in HSE06", "method": {"name": "small strains in HSE06, starting from the crystal as relaxed in HSE06", "program": "dft", "run_in": "HSE06", "in_general": "The crystal is relaxed in HSE06, with D3 dispersion if its ground state is in HSE06+D3 or has layers, chains or molecules, and strained slightly along each independent direction, in its magnetic order. Each cell's atoms are relaxed on a coarse k-mesh, and r²SCAN's change of stress on a fine one corrects for that, except in magnetic, correlated or nearly gapless insulators. The moduli are Hill's means at 0 K. The DFT code relaxes the crystal and each strained cell's atoms, and gives the stresses. Our own scripts combine them and fit the constants.", "caveats": ["In the real crystal, the H of each of the shortest hydrogen bonds lies in one of two places at random. Here it lies midway between them."]}, "values": {"bulk_modulus_in_HSE06_in_GPa": null, "shear_modulus_in_HSE06_in_GPa": null, "Young's_modulus_in_HSE06_in_GPa": null}, "structure": {"cell": {"a": 7.632, "c": 7.332}, "sites": [["Rb", "4a", 0, 0, 0], ["H", "8d", 0.3685, 0.25, 0.125], ["P", "4b", 0, 0, 0.5], ["O", "16e", 0.0936, 0.6367, 0.8701]], "relaxed_in": "HSE06", "starting_structure": "a calculated one from the Materials Project"}, "notes_on_the_results": {"notes": ["There are no elastic constants in HSE06. The strained cells are first relaxed in r²SCAN, from the hybrid's structure. There a strain of about 1% moves atoms by up to 0.26 Å, too far for the stresses to be taken as linear in it, and one cell gains 11 meV per atom by that. So in that functional, and at that lattice, the crystal is very soft along that motion, or unstable."]}, "run_times": {"this_calculation": ["r²SCAN relaxation in a fixed cell for the elastic constants, 5 runs (16 atoms, 5×5×5 k-mesh): from 15 s (6 steps) to 87 s (22 steps) on 16 vCPUs (AMD EPYC), summing to 4.9 min."]}}